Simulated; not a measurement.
{"formula": "Zr2Pd2Bi", "space_group": "P4/mbm", "property": "relaxed structure and formation energy", "method": {"name": "r²SCAN", "program": "dft", "known_error": "On compounds other than oxides and halides in our tests, it missed measured formation enthalpies by 0.06 eV per atom and volumes by 1.6% on average. Its competing phases and elements may have used any of our builds. Put on one zero, their energies agreed within 0.13 meV per atom in nine of ten, but about one magnetic run in fifty ended in another state."}, "notes": ["The values with spin–orbit coupling rest on a further run, with no atom moved. All the others leave it out. In our tests on four compounds of Pb, formation energies lay 0.12 eV per atom below measured enthalpies on average without the coupling, and 0.03 below with it.", "The hull is built from a list of measured and predicted phases of these elements, in the same method. Most of those were relaxed by a learned potential and then loosely by DFT, which in a few left the potential's cell as it was.", "In our tests the cohesive energies of 22 transition metals missed by 0.4 eV per atom on average, and a compound carries its elements' errors in proportion.", "Without spin–orbit coupling, which lowers free atoms of Tl, Pb, Bi and Po, the cohesive energy is too high.", "The states at the Fermi level are averaged over about 0.1 eV.", "The formation energy is relative to ω-Zr (lower in r²SCAN than its usual form), fcc Pd (ferromagnetic in r²SCAN, unlike the real metal; the moments lower that metal by about 10 meV per Pd atom) and rhombohedral Bi.", "Our list of phases has no other structure of this formula, so none was compared."], "values": {"formation_energy_eV_per_atom": -0.572, "energy_above_hull_meV_per_atom": 108, "cohesive_energy_eV_per_atom": 4.95, "band_gap_eV": 0.0, "states_at_fermi_level_per_eV_per_atom": 0.45, "unenhanced_sommerfeld_coefficient_mJ_per_K2_per_mol_of_atoms": 1.06, "density_g_per_cm3": 9.94, "volume_Å3_per_atom": 20.19, "magnetic_order": "none", "formation_energy_with_spin_orbit_eV_per_atom": -0.544, "band_gap_with_spin_orbit_eV": 0.0, "states_at_fermi_level_with_spin_orbit_per_eV_per_atom": 0.44, "dimensions_of_bonding": 3, "is_polar": false, "nearest_neighbours_Å": {"Pd–Pd": 2.67, "Zr–Pd": 2.84, "Pd–Bi": 2.91}, "neighbours": {"Zr": "6 Pd (2 at 2.84 and 4 at 2.86 Å), 4 Bi at 3.32 Å and 3 Zr (1 at 3.45 and 2 at 3.70 Å)", "Pd": "1 Pd at 2.67 Å, 6 Zr (2 at 2.84 and 4 at 2.86 Å) and 2 Bi at 2.91 Å", "Bi": "4 Pd at 2.91 Å and 8 Zr at 3.32 Å"}, "shortest_distances_of_other_pairs_Å": {"Bi–Bi": 3.7}, "lowest_mixture_of_other_formulas": [{"formula": "ZrPd3", "space_group": "P6_3/mmc", "share_of_atoms": 0.48, "formation_energy_eV_per_atom": -0.847, "structure_is_from": "the Materials Project"}, {"formula": "Zr5PdBi3", "space_group": "P6_3/mcm", "share_of_atoms": 0.36, "formation_energy_eV_per_atom": -0.549, "structure_is_by_analogy": true}, {"formula": "ZrBi", "space_group": "Cmcm", "share_of_atoms": 0.16, "formation_energy_eV_per_atom": -0.477, "structure_is_from": "the Materials Project"}], "energy_above_that_mixture_meV_per_atom": 108}, "structure": {"cell": {"a": 7.389, "c": 3.699}, "sites": [["Zr", "4g", 0.1652, 0.6652, 0], ["Pd", "4h", 0.3721, 0.8721, 0.5], ["Bi", "2b", 0, 0, 0.5]], "relaxed_in": "r²SCAN", "before_relaxation": {"source": "a calculated one from the Alexandria database", "space_group": "P4/mbm", "cell": {"a": 7.814, "c": 3.381}, "sites": [["Zr", "4g", 0.1647, 0.6647, 0], ["Pd", "4h", 0.3735, 0.8735, 0.5], ["Bi", "2b", 0, 0, 0.5]]}}, "notes_on_the_results": {"notes": ["DFT reaches this structure both by itself and after a learned potential has taken the relaxation's first steps. No distortion of lower symmetry was looked for, except any that an order of spins or orbitals brings, so the crystal may be unstable against one.", "No lower state came from starting with parallel spins."]}, "run_times": {"relaxation_and_ground_state": ["The learned potential PET-MAD, first guess at the structure, which DFT may not use (10 atoms): 15 s on 4 vCPUs (AMD EPYC).", "r²SCAN single point, 6 runs (10 atoms): from 9 s (160 k-points, light settings) to 19 s (448 k-points) on 4 vCPUs (AMD EPYC), summing to 80 s.", "r²SCAN relaxation, 3 runs (10 atoms): from 10 s (72 k-points, 2 steps) to 34 s (192 k-points, 9 steps) on 4 vCPUs (AMD EPYC), summing to 63 s.", "r²SCAN single point with band energies (10 atoms, 216 k-points, bands at 127 k-points): 10 s on 16 vCPUs (AMD EPYC).", "r²SCAN single point with density of states (10 atoms, 108 k-points, 864-point k-mesh for the density of states): 21 s on 4 vCPUs (AMD EPYC).", "r²SCAN+SOC single point with density of states (10 atoms, 108 k-points, 864-point k-mesh for the density of states): 25 s on 16 vCPUs (AMD EPYC).", "Together these used 21 vCPU-minutes."]}}